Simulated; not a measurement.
{"material": "amorphous Ge₃₄Ga₂₄Se₄₂", "nominal_atomic_percent": {"Ga": 24.0, "Ge": 34.0, "Se": 42.0}, "how_its_cells_were_made": "A learned potential (a NEP) cooled 6 melts of about 100 atoms (starting temperature 1200 K) at 0.7 K/ps, under 0.3 GPa, and another, PET-MAD, annealed them. VASP, in r²SCAN+rVV10 without spin, then relaxed each glass's atoms and volume at 0 K. The melts were cooled under a load, which was chosen to bring six trial glasses near their measured densities. So fast a quench leaves more disorder than a real glass has, and the composition may really crystallise or unmix.", "cell": "Number 5 of 6. One cell's values scatter about the glass's.", "atoms_in_the_cell": {"Ga": 24, "Ge": 34, "Se": 42}, "structure": {"method": "A learned potential's quench, last relaxed in r²SCAN+rVV10 by our DFT code.", "cubic_cell_side_angstrom": 13.615, "positions_angstrom": {"Ga": [[6.45, 7.53, 6.55], [13.55, 1.8, 0.05], [11.27, 0.88, 10.55], [5.1, 11.1, 5.95], [5.74, 0.57, 4.09], [12.46, 3.79, 3.08], [0.57, 5.33, 5.32], [9.13, 11.54, 5.86], [9.39, 5.43, 12.21], [10.68, 10.48, 9.73], [7.02, 7.81, 13.57], [2.78, 12.46, 3.44], [9.29, 13.48, 3.17], [12.74, 11.91, 7.16], [6.92, 6.05, 3.0], [4.45, 1.56, 10.89], [12.57, 12.32, 3.38], [11.95, 7.92, 7.61], [6.8, 2.95, 13.53], [2.11, 7.1, 8.65], [1.04, 9.14, 4.65], [4.84, 4.79, 8.92], [3.95, 0.61, 0.76], [11.06, 4.21, 8.32]], "Ge": [[2.56, 6.08, 6.52], [3.78, 7.52, 1.2], [8.18, 2.79, 9.91], [0.72, 9.96, 0.95], [10.64, 5.38, 3.9], [4.28, 9.84, 0.7], [1.29, 7.49, 1.12], [1.32, 8.88, 11.28], [12.92, 10.45, 10.92], [2.43, 10.51, 12.86], [6.38, 3.82, 6.06], [13.54, 5.86, 13.43], [12.39, 0.35, 1.62], [5.85, 13.3, 1.83], [5.45, 3.06, 3.86], [13.21, 4.49, 11.15], [1.39, 1.42, 8.01], [11.44, 6.83, 0.83], [0.56, 7.01, 3.5], [13.14, 12.9, 10.74], [1.2, 0.52, 12.0], [3.12, 12.8, 12.62], [10.19, 8.9, 0.12], [11.8, 1.89, 5.85], [4.54, 6.46, 3.23], [0.87, 10.97, 3.16], [4.24, 7.46, 5.46], [8.75, 0.4, 10.64], [8.54, 10.94, 13.47], [8.08, 13.08, 1.07], [7.97, 9.53, 6.82], [4.76, 11.3, 2.54], [4.75, 7.78, 10.63], [12.21, 10.38, 13.29]], "Se": [[6.23, 9.99, 12.84], [11.02, 5.52, 10.39], [12.7, 9.67, 6.15], [7.26, 4.5, 11.69], [8.73, 11.33, 11.04], [10.02, 4.93, 0.82], [11.8, 5.72, 6.34], [8.89, 7.8, 11.9], [0.9, 12.61, 8.69], [6.26, 10.22, 4.06], [3.84, 4.07, 6.86], [3.09, 9.49, 5.96], [8.92, 3.5, 7.68], [8.09, 7.96, 2.09], [5.2, 6.27, 13.32], [9.71, 8.54, 8.49], [3.19, 5.7, 10.44], [13.26, 13.48, 5.42], [2.06, 2.15, 10.37], [2.94, 9.25, 9.4], [2.36, 1.02, 2.48], [11.77, 2.69, 12.23], [4.7, 12.85, 10.83], [10.34, 11.32, 3.7], [3.97, 13.22, 5.59], [13.42, 7.16, 9.31], [6.32, 10.87, 8.01], [8.57, 1.26, 13.11], [4.44, 2.68, 13.09], [0.53, 3.89, 1.24], [3.5, 4.3, 3.14], [12.48, 2.16, 8.42], [5.8, 2.52, 9.14], [11.27, 12.62, 13.46], [6.41, 6.63, 8.87], [10.71, 1.82, 2.63], [7.74, 5.83, 5.33], [10.49, 12.3, 7.93], [0.35, 2.96, 4.88], [11.75, 7.55, 3.18], [8.06, 0.17, 5.27], [7.27, 3.63, 2.28]]}}, "density": {"method": "The volume that VASP's r²SCAN+rVV10 gave after the learned potential's quench.", "known_error": "It was about 4% under the measured density in 32 chalcogenide glasses and films.", "g_per_cm3": 4.91}, "thermal_conductivity": {"method": "Calculated by the harmonic theory of Allen and Feldman, in r²SCAN+rVV10 without spin, by our plane-wave PAW DFT code. That relaxed the cell's atoms again at its volume, to 0.003 eV/Å, and found its force constants by perturbation theory, at 420 eV and Γ. They were interpolated to 4×4×4 wavevectors, with the long-ranged forces of the Born charges. A mode's diffusivity sums its couplings to the others by the heat flux, and we gave that sum's delta function a Gaussian's standard deviation of 0.5 meV, which is four spacings of the lower half of the modes. The modes have Bose–Einstein statistics, and the structure is frozen at every temperature. Anharmonicity, the long free paths of sound waves, any electrons' heat and a film's interfaces are left out.", "known_error": "It usually reads low, and it failed its check on changes. For about 35 chalcogenide glasses and films at room temperature, it gave a median of about 0.75 of the measured value, and 0.6 to 1.15 for eight in ten. Most bulk selenides read about 0.7, as did Ge₂Sb₂Te₅, the best-measured film, while one laboratory's films and two Te-rich glasses mostly read high. It followed the changes among bulk Ge–Ga–Se glasses, but among like tellurides it did worse than assuming none. Other temperatures are unchecked, and many such glasses soften or crystallise below 600 K.", "at_300_k_w_per_m_k": 0.252, "along_x_y_and_z_at_300_k_w_per_m_k": [0.257, 0.254, 0.243], "by_temperature_w_per_m_k": {"100 K": 0.212, "150 K": 0.234, "200 K": 0.244, "250 K": 0.249, "300 K": 0.252, "400 K": 0.254, "500 K": 0.256, "600 K": 0.257}}, "dielectric_response": {"method": "Perturbation theory in r²SCAN+rVV10 by our DFT code, on one shifted k-point, with the ions' part from the harmonic modes at Γ. One soft mode can dominate that part in a cell.", "known_error": "These weren't checked against measurements, and defect levels in a quenched cell's gap can inflate them. In 99 chalcogenide cells the electronic constant was a median 6% above that of a method in VASP, and the static one 9%. In this cell, the program warned that the k-points may be too few for this response.", "electronic_dielectric_constant": 11.6, "static_dielectric_constant": 17.9, "mean_born_charges_e": {"Ga": 2.41, "Ge": 0.87, "Se": -2.08}}, "run_times": ["r²SCAN+rVV10 relaxation, perturbation theory with a field and Allen–Feldman sums in our DFT code (100 atoms): 2,888 s on 16 vCPUs (AMD EPYC)."]}